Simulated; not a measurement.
{"formula": "TbAlTeO6", "space_group": "P312", "property": "band gap", "method": {"name": "HSE06, without phonons or spin–orbit coupling, but for the values that name the coupling", "program": "our DFT code", "known_error": "In our tests on crystals other than halides to which it gave 4 to 6 eV, HSE06 missed 14 measured band gaps by 0.4 eV on average, nearly always too narrow, and 28 edges of absorption by as much, either way."}, "notes": ["HSE06's band edges were sought on its k-mesh, at points where the ground state's bands lie at or near their edges, and where its own levels pointed to a narrower gap. So a place that symmetry doesn't fix is usually taken from those bands, and is only rough.", "Real 4f levels can lie within the gap, and absorb light below it.", "Coordinates of k are in the reciprocal axes of the conventional cell.", "The remaining notes are on the crystal's structure and ground state.", "Tb is calculated as trivalent, with its 4f electrons held in the core, so their moment and levels are left out. Its PAW file is pslibrary's, regenerated with an added f projector that was set by agreement with VASP.", "The ground state's values with spin–orbit coupling are our DFT code's without it, plus the changes that VASP finds in r²SCAN, since our DFT code can't add it with our PAW files that hold 4f electrons in the core."], "caution": "Some of these results are doubtful; see the notes after them.", "values": {"band_gap_eV": 5.47, "gap_type": "indirect", "valence_top_at": "near k = (0.25, 0.12, 0)", "conduction_bottom_at": "Γ", "least_direct_gap_eV": 5.76, "least_direct_gap_at": "Γ", "band_gap_with_spin_orbit_eV": 5.47, "least_direct_gap_with_spin_orbit_eV": 5.76}, "structure": {"cell": {"a": 5.021, "c": 4.924}, "sites": [["Tb", "1a", 0, 0, 0], ["Al", "1d", "1/3", "2/3", 0.5], ["Te", "1f", "2/3", "1/3", 0.5], ["O", "6l", 0.0018, 0.3675, 0.7149]], "relaxed_in": "r²SCAN", "starting_structure": "a calculated one from the Alexandria database"}, "ground_state": {"method": "r²SCAN", "program": "our DFT code", "energy_above_hull_meV_per_atom": 0, "band_gap_eV": 4.32, "band_gap_with_spin_orbit_eV": 4.32, "magnetic_order_without_4f_moments": "none"}, "notes_on_the_results": {"notes": ["Spin–orbit coupling doesn't change the gap in VASP's r²SCAN on this structure, and so is taken not to change HSE06's. That is only an estimate. The least direct gap with it is estimated in the same way. The coupling can't be added in our DFT code, since our PAW files with 4f electrons in the core are only scalar-relativistic.", "The remaining notes are on the crystal's structure and ground state.", "Tb's filled 4f level can really lie above the anions' bands, and narrow the gap greatly. Tb₂O₃'s measured optical gap is 3.8 eV (quoted by Gillen et al., arXiv:1208.0503), while in our test HSE06 gave 5.1 with Tb's 4f shell frozen."]}, "run_times": {"this_property": ["Our DFT code, HSE06 single point with band energies (9 atoms, 4×4×4 k-mesh, bands at 4 k-points): 29 s on 16 vCPUs (Intel Xeon)."]}}